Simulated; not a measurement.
{"formula": "La", "space_group": "R-3m", "property": "Bader charges", "method": {"name": "r²SCAN, with Bader's analysis of the density", "program": "our DFT code", "known_error": "In our tests on over 100 crystals, our DFT code's and VASP's mean charges of an element differed by 0.01 e in the median, and by about 0.3 e at most, in perchlorates, where our DFT code's match a calculation with all the electrons."}, "notes": ["Sites are numbered by element in the order of the structure's list, and are given only where an element's atoms differ by 0.05 e or more.", "A Bader charge is not an oxidation state: in a salt it's usually smaller, and in an alloy it also counts how the atoms share the space.", "Our own script averages the atoms' charges, and gives any maximum of the density on a bond between two like atoms of a non-metal or metalloid to those atoms.", "Electrons between the atoms, as in an electride, count as an atom's unless the density has a maximum there."], "structure": {"cell": {"a": 3.792, "c": 27.1}, "sites": [["La", "3a", 0, 0, 0], ["La", "6c", 0, 0, 0.2233]], "relaxed_in": "r²SCAN", "starting_structure": "a calculated one from the Open Quantum Materials Database"}, "values": {"mean_charges_e": {"La": 0.0}, "charges_of_unlike_sites_e": {"La1": 0.09, "La2": -0.04}, "mean_basin_volumes_Å3": {"La": 37.5}}, "ground_state": {"method": "r²SCAN", "program": "our DFT code", "energy_above_hull_meV_per_atom": 5, "magnetic_order": "none"}, "notes_on_the_results": {"notes": ["The remaining notes are on the crystal's structure and ground state.", "r²SCAN puts another form of this element lower, and its energy above the hull is measured from that."]}, "run_times": {"this_property": ["Our DFT code, r²SCAN single point with Bader charges (3 atoms, 2,700 k-points): 25 s on 4 vCPUs (AMD EPYC)."]}}